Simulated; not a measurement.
{"formula": "Cs2Bi2NpS6", "space_group": "C2/m", "property": "band gap", "method": {"name": "HSE06, without phonons or spin–orbit coupling", "program": "dft", "known_error": "We have no test on such magnets, and in our tests on four magnetic dioxides of actinides HSE06 missed the measured gap by 0.3 eV on average."}, "notes": ["Whether the gap is direct is judged in the zone of the magnetic cell, which is twice as large as the crystal's primitive cell and folds its bands.", "Spin–orbit coupling, which is left out, splits a partly filled f shell, and may change this gap markedly.", "The remaining notes are on the crystal's structure and ground state.", "A partly filled 5f shell has several states in r²SCAN, and a calculation can end in one that is up to 0.1 eV per atom above the lowest, with another gap and another ranking of the magnetic orders.", "The ground state's moments on neptunium are the spins alone, without the orbital moments that spin–orbit coupling brings. The real moments on neptunium, and their order, may be quite different, or they may vanish.", "r²SCAN puts the filled 5f levels of neptunium too high and the empty ones too low, so the real gap may be much wider than r²SCAN's.", "r²SCAN+rVV10 can choose the wrong magnetic order, or give one to a crystal that really has none."], "caution": "Some of these results are doubtful; see the notes after them.", "structure": {"cell": {"a": 7.035, "b": 12.18, "c": 8.561, "beta": 106.61}, "sites": [["Cs", "4g", 0, 0.1705, 0], ["Bi", "4h", 0, 0.3326, 0.5], ["Np", "2c", 0, 0, 0.5], ["S", "4i", 0.2555, 0, 0.3157], ["S", "8j", 0.2246, 0.1605, 0.6848]], "relaxed_in": "r²SCAN+rVV10", "starting_structure": "a calculated one from the Alexandria database"}, "values": {"band_gap_eV": 2.31, "gap_type": "indirect, but nearly direct", "least_direct_gap_eV": 2.34, "band_gap_with_spin_orbit_eV": null}, "ground_state": {"method": "r²SCAN+rVV10", "program": "dft", "energy_above_hull_meV_per_atom": 0, "band_gap_eV": 1.37, "band_gap_with_spin_orbit_eV": 1.27, "magnetic_order": "antiferromagnetic"}, "notes_on_the_results": {"notes": ["HSE06's state is the lower of two that were found with the d or f orbitals filled differently, by 7 meV per atom.", "HSE06 with spin–orbit coupling isn't set up here for magnets. The change that the coupling makes in r²SCAN+rVV10 would leave a gap of 2.21 eV, but what it does to this partly filled shell there needn't hold in HSE06.", "The remaining notes are on the crystal's structure and ground state.", "The spins lie 7.0 Å or more apart and hardly couple, so they would be paramagnetic at all but the lowest temperatures."]}, "run_times": {"this_property": ["HSE06 single point with band energies, 2 runs (22 atoms, 12 k-points, bands at 3 k-points, spin-polarised): 3.2 to 5.2 min each on 32 vCPUs (AMD EPYC).", "PBEsol+U single point, 2 runs (22 atoms, 4 k-points, spin-polarised): 30 to 39 s each on 4 vCPUs (Intel Xeon).", "PBEsol+U search for the lowest filling of the orbitals (22 atoms, 4 k-points, spin-polarised, light settings): 4.6 min on 4 vCPUs (Intel Xeon).", "Together these used 4.9 vCPU-hours."]}}